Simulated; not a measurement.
{"title": "Dissociative adsorption, on bare Re(0001): H₂ dissociates at a bond to H", "sort": "dissociative adsorption", "process": "Steps of this sort occur in chemical vapour and atomic layer deposition. These molecules and this surface are one of many combinations that were calculated for comparison, and need not be a working process.", "equation": "H₂ → H* + H*", "notation": "A star marks what is bound to the surface.", "surface": "bare Re(0001)", "molecules": ["H₂, hydrogen"], "series": [{"series": "on several surfaces: H₂ dissociates at a bond to H", "what_changes": "the surface", "here": "bare Re(0001)"}, {"series": "on bare Re(0001): HY dissociates at a bond to H", "what_changes": "the molecule HY", "here": "H₂"}], "method": {"slab": "The slab was cut from the bulk crystal, with 4 atomic layers. The lowest 2 are held at the bulk's places. The cell has r²SCAN+rVV10's own lattice constants. For this record DFT relaxed all but the 32 held atoms of the slab's 64 (Re₆₄), in a periodic cell of 11.01 by 11.01 Å at 120° (1.05 nm²) that is 22.5 Å high.", "dft": "Plane-wave PAW DFT in our DFT code, with a cutoff of 510 eV (around which the plane waves fade out), a 3×3 mesh of k-points centred on Γ, Gaussian smearing of 0.2 eV and a dipole correction. Each gas is one molecule in a box, at the same cutoff. Structures were converged on r²SCAN+rVV10's own forces, to 0.03 eV/Å unless a doubt says otherwise, by our optimiser, in which a learned potential only chooses the next point. Each energy is then a single point with a search for lower electronic states, magnetic ones included. The values in rev-vdW-DF2 and RPBE are such single points on r²SCAN+rVV10's structures, and not those methods' own minima or saddles. RPBE has no dispersion term, so can put a state that dispersion binds, as it does a large adsorbed molecule, far too high.", "search": "Paths were searched with the potential PET-MAD (PET-MAD-S 1.6, learned from r²SCAN without spin), with D3(BJ) added. From 2 choices of reacting atoms it relaxed 203 poses with the bonds half made, tried to climb from 15 of them to saddles, and drove the bonds from 20 other starts, and found 29 paths, repeats included. The choices were of these sorts: over one Re atom; with the molecule's H brought to a Re atom bonded to nine Re, and its H to a Re atom bonded to nine Re. A second learned potential made 133 further searches for saddles and relaxed 200 poses of the adsorbed gas. 8 of the lowest paths were then tried in DFT. The record gives one that runs downhill from the gas if there is one, and otherwise the lowest, preferring those without side reactions. Each saddle has a negative curvature in DFT, and was followed down on both sides. A lower path, or another reaction altogether, may exist. Any barrier between the gas and the path's start wasn't searched for in DFT.", "zero_point_terms": "They are harmonic, from the vibrations of 4 atoms at and around the reacting bonds, with all the others held. Each is for r²SCAN+rVV10's own states, and needn't suit a method whose value is between others.", "warnings": "The optimiser's points go through the program's interface for dynamics, which can warn of a trajectory's energy whenever the search jumps to an unrelated structure. A real change of electronic state at a given structure shows against its single point, and is then listed as a doubt."}, "known_errors": ["This sort of step missed our check against measurements. Against 10 barriers from the gas to the dissociation of H₂, CH₄ and NH₃ on elemental metals, derived from experiments, r²SCAN+rVV10 was off by 0.34 eV on average (55% of their mean size), and too low in 9. Of 24 differences over 0.3 eV between those cases, r²SCAN+rVV10 had the right sign in 24, and was off by 0.26 eV (35%) on average. Most of the references are for a rigid face, where ours relaxes. That of H₂ on Ru is on the way in from the gas, where ours is a later saddle. No precursor was checked.", "In 97 random steps of this kind, searched with one potential, a second search with twice the tries found a path more than 0.1 eV lower, or one with no barrier, in 16, where barriers averaged 0.9 eV. Three slower ones hadn't ended, and neither search can find a mechanism that wasn't among its routes.", "On our structures, mostly of non-metals, VASP's single points repeated 133 of r²SCAN+rVV10's barriers to 0.008 eV on average (1% of their mean size), and 159 reaction energies to 0.012 eV (1%). A finer k-mesh moved such values by under 0.01 eV on average (under 1%), and by 0.17 eV at most.", "Energies are electronic ones, extrapolated to no smearing, with no zero-point, thermal or entropy terms and no spin–orbit coupling. They hold for this slab and coverage, and the slab's size wasn't varied for this case."], "reacting_bonds": {"site_and_mechanism": "with the molecule's H brought to a Re atom bonded to nine Re, and its H to a Re atom bonded to nine Re", "bonds_to_break": ["H66–H65"], "pairs_that_the_search_drew_together": ["H66–Re53", "H65–Re49"]}, "outcome": "One saddle was found on the path.", "values": [{"quantity": "barrier", "definition": "The energy of the saddle less that of the path's start.", "eV": {"r²SCAN+rVV10": 0.06, "rev-vdW-DF2": 0.08, "RPBE": 0.07}, "agreement": "The slab's 2 methods with dispersion span 0.02 eV.", "zero_point_term_to_add_eV": {"r²SCAN+rVV10": -0.09}}, {"quantity": "saddle's energy from the gas", "definition": "The energy of the saddle less that of the reactants apart. It's negative where the saddle lies below the gas's level.", "eV": {"r²SCAN+rVV10": -0.53, "rev-vdW-DF2": -0.33, "RPBE": -0.13}, "agreement": "The slab's 2 methods with dispersion agree on the sign, and span 0.20 eV, or 38% of r²SCAN+rVV10's value. RPBE, without dispersion, has the same sign as r²SCAN+rVV10.", "zero_point_term_to_add_eV": {"r²SCAN+rVV10": -0.01}}, {"quantity": "reverse barrier", "definition": "The energy of the saddle less that of the path's end.", "eV": {"r²SCAN+rVV10": 1.18, "rev-vdW-DF2": 1.08, "RPBE": 1.05}, "agreement": "The slab's 2 methods with dispersion span 0.10 eV, or 8% of r²SCAN+rVV10's value.", "zero_point_term_to_add_eV": {"r²SCAN+rVV10": -0.11}}, {"quantity": "adsorption energy", "definition": "The energy of the path's start less that of the reactants apart. It's negative where the gas binds, before it reacts. Only places near the reacting sites were searched.", "eV": {"r²SCAN+rVV10": -0.59, "rev-vdW-DF2": -0.41, "RPBE": -0.2}, "agreement": "The slab's 2 methods with dispersion agree on the sign, and span 0.18 eV, or 31% of r²SCAN+rVV10's value. RPBE, without dispersion, has the same sign as r²SCAN+rVV10.", "zero_point_term_to_add_eV": {"r²SCAN+rVV10": 0.09}}, {"quantity": "reaction energy", "definition": "The energy of the path's end less that of the reactants apart. It's negative where the step releases energy. The product is the minimum in which this path ends, and may not be the lowest.", "eV": {"r²SCAN+rVV10": -1.71, "rev-vdW-DF2": -1.41, "RPBE": -1.18}, "agreement": "The slab's 2 methods with dispersion agree on the sign, and span 0.30 eV, or 18% of r²SCAN+rVV10's value. RPBE, without dispersion, has the same sign as r²SCAN+rVV10.", "zero_point_term_to_add_eV": {"r²SCAN+rVV10": 0.1}}], "rate_constants": {"about": "log₁₀ of rates in s⁻¹ over one saddle at one site, by harmonic transition-state theory. Each takes its method's energies, and r²SCAN+rVV10's quantum vibrations of the atoms that the zero-point terms cover, with those under 50 cm⁻¹ raised to that. The spread is that of the methods with dispersion. It isn't the whole error, since tunnelling, other paths, anharmonic motion and the other atoms' entropy are left out. None is given where a barrier is too low for the theory, or from a molecule that the method binds by under 3kT. They haven't been checked against measurements, and aren't rates of growth or etching.", "tables": [{"of": "Backwards from the path's end over the saddle.", "rates": [{"celsius": 100, "log10_per_second": {"r²SCAN+rVV10": -0.7, "rev-vdW-DF2": 0.6, "RPBE": 1.1}, "spread_in_decades": 1.3}, {"celsius": 200, "log10_per_second": {"r²SCAN+rVV10": 2.6, "rev-vdW-DF2": 3.6, "RPBE": 4.0}, "spread_in_decades": 1.0}, {"celsius": 300, "log10_per_second": {"r²SCAN+rVV10": 4.8, "rev-vdW-DF2": 5.6, "RPBE": 5.9}, "spread_in_decades": 0.8}, {"celsius": 400, "log10_per_second": {"r²SCAN+rVV10": 6.3, "rev-vdW-DF2": 7.0, "RPBE": 7.3}, "spread_in_decades": 0.7}]}]}, "notes": ["A separate search over sites and conformers found no product of this equation alone that lies more than 0.05 eV below this path's.", "In the potential, 18 of the 29 paths that were found reached the product with no saddle."], "states": {"about": "All of these are r²SCAN+rVV10's, unless a key names another method. An atom's number is its place in the cell, and a bonded neighbour is any atom within about 1.3 times the sum of the covalent radii, which at a saddle can be a mere contact. Energies count from the surface before the step, with any arriving gas far away. An imaginary wavenumber is from DFT's curvature along a direction that the optimiser's model gave, so its size is a lower limit. Stiff vibrations are the harmonic ones above 1300 cm⁻¹, of the atoms around the reacting bonds alone. Where a molecule has no bound empty level, its LUMO is a state of its box. A d band's centre is taken from 10 eV below the Fermi level to 5 eV above. The dipole is the whole cell's, and is positive where its positive end is on top.", "in_order": [{"state": "the surface before the step", "is": "a minimum", "bonded_neighbours_Å": {"Re49": "9 Re at 2.62 to 2.75", "Re53": "9 Re at 2.62 to 2.75"}, "bader_charges_e": {"Re49": -0.08, "Re53": -0.08}, "work_function_eV": 5.12, "d_band_centres_from_the_fermi_level_eV": {"Re49": -0.62, "Re53": -0.62}, "dipole_e_Å": 0.11}, {"state": "the arriving gas", "is": "a molecule of H₂", "lengths_Å": {"H66–H65": 0.74}, "stiff_vibrations_per_cm": [4432], "bonded_neighbours_Å": {"H65": "H66 0.74", "H66": "H65 0.74"}, "bader_charges_e": {"H65": 0.0, "H66": 0.0}, "homo_lumo_gap_eV": {"r²SCAN+rVV10": 10.91}}, {"state": "the path's start", "is": "a minimum", "energy_eV": -0.59, "lengths_Å": {"H66–H65": 0.89, "H66–Re53": 1.82, "H65–Re49": 3.01}, "stiff_vibrations_per_cm": [1723, 2458], "bonded_neighbours_Å": {"Re49": "9 Re at 2.61 to 2.78", "Re53": "H65 1.82, H66 1.82, 9 Re at 2.69 to 2.78", "H65": "H66 0.89, Re53 1.82", "H66": "H65 0.89, Re53 1.82"}, "bader_charges_e": {"Re49": -0.06, "Re53": 0.0, "H65": -0.05, "H66": -0.06, "sum over the atoms from the gas": -0.11}, "work_function_eV": 4.89, "dipole_e_Å": 0.24, "other_bonds_since_the_reactants": "Re53–H65 formed"}, {"state": "the saddle", "is": "a saddle", "energy_eV": -0.53, "lengths_Å": {"H66–H65": 1.18, "H66–Re53": 1.73, "H65–Re49": 2.55}, "imaginary_wavenumber_per_cm": 878, "stiff_vibrations_per_cm": [1814, 1934], "bonded_neighbours_Å": {"Re49": "9 Re at 2.61 to 2.77", "Re53": "H66 1.73, H65 1.73, 9 Re at 2.70 to 2.80", "H65": "Re53 1.73", "H66": "Re53 1.73"}, "bader_charges_e": {"Re49": -0.03, "Re53": 0.05, "H65": -0.12, "H66": -0.14, "sum over the atoms from the gas": -0.26}, "work_function_eV": 4.98, "dipole_e_Å": 0.19}, {"state": "the path's end", "is": "a minimum", "energy_eV": -1.71, "lengths_Å": {"H66–H65": 3.22, "H66–Re53": 1.91, "H65–Re49": 1.94}, "bonded_neighbours_Å": {"Re49": "H65 1.94, 9 Re at 2.63 to 2.81", "Re53": "H66 1.91, H65 1.93, 9 Re at 2.64 to 2.78", "H65": "Re53 1.93, Re49 1.94, Re54 1.94", "H66": "Re53 1.91, Re57 1.92, Re56 1.92"}, "bader_charges_e": {"Re49": 0.03, "Re53": 0.14, "H65": -0.38, "H66": -0.38, "sum over the atoms from the gas": -0.76}, "work_function_eV": 5.08, "dipole_e_Å": 0.13, "other_bonds_since_the_reactants": "Re53–H65, Re54–H65, Re56–H66 and Re57–H66 formed"}]}, "structures": {"about": "Positions in Å of the reacting groups and the atoms that hold them, with the vacuum along +z. The slab is periodic in its plane, so two bonded atoms may be printed a cell apart. The minima and saddles are r²SCAN+rVV10's.", "the path's start": "Re49 1.36 0.79 12.60; Re53 4.14 0.79 12.72; Re54 2.75 3.19 12.60; Re56 5.51 -1.60 12.60; Re57 6.89 0.80 12.60; H65 3.71 1.00 14.47; H66 4.51 0.61 14.49", "the saddle": "Re49 1.37 0.79 12.60; Re53 4.14 0.77 12.74; Re54 2.75 3.19 12.59; Re56 5.50 -1.60 12.60; Re57 6.89 0.80 12.60; H65 3.31 0.98 14.25; H66 4.43 0.66 14.44", "the path's end": "Re49 1.35 0.77 12.63; Re53 4.13 0.79 12.66; Re54 2.76 3.21 12.63; Re56 5.50 -1.62 12.64; Re57 6.90 0.81 12.64; H65 2.73 1.60 13.71; H66 5.52 -0.01 13.69"}, "run_times": ["search for the step's paths with the learned potential PET-MAD and D3(BJ) (66 atoms): 647 s on 16 vCPUs (AMD EPYC).", "first guesses at the step's saddles with the learned potential PET-MAD and D3(BJ) (66 atoms): 224 s on 16 vCPUs (AMD EPYC).", "searches for saddles and their ends with a learned potential, and not DFT, 3 runs (66 atoms): 9 to 23 s each on one shared H100.", "turning groups about their bonds, with no energies: 2 s on 4 vCPUs (AMD EPYC).", "relaxations with a learned potential, and not DFT, 2 runs (66 atoms): 4 to 12 s each on one shared H100.", "checks of the proposed structures with the learned potential PET-MAD and D3(BJ), 2 runs (66 atoms): 19 to 162 s each on 8 vCPUs (AMD EPYC, Intel Xeon).", "r²SCAN+rVV10 relaxation in our DFT code, with the learned potential PET-MAD choosing the steps, 7 runs (64 to 66 atoms): 97 to 391 s each on 16 vCPUs (AMD EPYC, Intel Xeon).", "r²SCAN+rVV10 single point in our DFT code, with a search for lower electronic states, 10 runs (64 to 66 atoms): 507 to 1,104 s each on 16 vCPUs (AMD EPYC, Intel Xeon, Intel Xeon 6975P-C).", "r²SCAN+rVV10 relaxation of a molecule in our DFT code, with the learned potential PET-MAD choosing the steps (2 atoms): 11 s on 8 vCPUs (AMD EPYC).", "r²SCAN+rVV10 single point of a molecule in our DFT code, with a search for lower electronic states (2 atoms): 13 s on 8 vCPUs (AMD EPYC).", "r²SCAN+rVV10 search for saddles and their ends in our DFT code, with the learned potential PET-MAD choosing the steps (66 atoms): 5,965 s on 16 vCPUs (Intel Xeon).", "search for the lowest product with the learned potential PET-MAD and D3(BJ) (66 atoms): 211 s on 16 vCPUs (AMD EPYC).", "rev-vdW-DF2 single point of a molecule in our DFT code, with a search for lower electronic states (2 atoms): 9 s on 8 vCPUs (AMD EPYC).", "RPBE single point of a molecule in our DFT code, with a search for lower electronic states (2 atoms): 5 s on 8 vCPUs (AMD EPYC).", "rev-vdW-DF2 single point in our DFT code, with a search for lower electronic states (64 atoms): 697 s on 16 vCPUs (Intel Xeon).", "RPBE single point in our DFT code, with a search for lower electronic states (64 atoms): 315 s on 16 vCPUs (Intel Xeon).", "rev-vdW-DF2 single points on 3 structures in our DFT code, with a search for lower electronic states (66 atoms): 1,329 s on 16 vCPUs (Intel Xeon).", "RPBE single points on 3 structures in our DFT code, with a search for lower electronic states (66 atoms): 940 s on 16 vCPUs (AMD EPYC).", "r²SCAN+rVV10 force constants by finite differences in our DFT code, 4 runs (64 to 66 atoms): 886 to 2,270 s each on 16 vCPUs (Intel Xeon).", "r²SCAN+rVV10 force constants by finite differences in our DFT code (2 atoms): 19 s on 8 vCPUs (AMD EPYC)."]}